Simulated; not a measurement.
{"what": "The least recoil energy that knocks SF₂ off a surface, as in sputtering and in the ion step of plasma atomic layer etching", "surface": "a monolayer of MoS₂, then modified (added F: 2 in the cell, or 1.4 per nm²)", "kick": "It's given to the group SF₂, led by its S, along the outward normal. All its atoms get the same velocity, whereas a real collision usually hits one. Of a recoil of the S alone, only 46% would be the motion of the group as a whole, so its threshold could be quite different.", "series": "Other records change the material, its ending, the modifier, its coverage, the kicked atoms or the angle.", "method": "Born–Oppenheimer molecular dynamics in plane-wave PAW DFT, with r²SCAN in VASP, a cutoff of 400 eV and no dipole correction. It has Γ alone, Gaussian smearing of 0.08 eV, whose free energy it follows, and the PAW files F, Mo and S.", "search": "The kicked atoms are given one common velocity, and the rest start still, at 0 K. Velocity Verlet moves them on VASP's forces, with no thermostat and a time step that keeps each move under about 0.1 Å. As bonds stretch, the electrons are solved again from spin-polarised starts, and a lower state is taken. A trial near the threshold then goes back to about where that state became the lower. The energy that it still gains is added to the outward motion of the kicked atoms and their ligands. A trial ends once the leading atom has turned back, or has come clear, with whatever it carries, by 2.5 Å more than the covalent radii's sum and at least 4 Å, or by 0.8 Å less once it's over the whole slab and pulled by under 0.2 eV/Å. One that does neither in 1.6 ps or 700 steps, or that nears the slab's next image, counts as not leaving. One that is clear counts as leaving if it has energy to spare. That is its kinetic energy along the normal, less the binding that remains and the numerical drift of the total energy, of which a hot molecule, or one with atoms that weren't kicked, is charged only its rise's share. The binding comes from the slab and the fragment calculated apart, each neutral and as it stands. Kicks are tried until one that takes it off and one that doesn't lie within 6%. That assumes that a stronger kick never does less, which can fail where the atom runs into others or can take them with it. Where that seemed likely, a weaker kick was tried too.", "limits": "This is one site and one direction, and counts only the first flight. What leaves is taken to be neutral, and the electrons stay in their lowest state that was found. Their total spin is free to change, which a real flight may be too quick for, and would then cost more. There are no vibrations, which would spread the threshold, and no spin–orbit coupling, which would lower it for a heavy open-shell atom. It isn't the ion energy at which sputtering begins, since an ion passes on only part of its energy, and that has to be turned outwards.", "check_against_measurements": "Three thresholds in r²SCAN were checked against electron-beam damage. A threshold's largest part is the energy to free an atom, which was checked by 24 elements' cohesive energies, without zero-point or spin–orbit terms. In r²SCAN those are a mean of 0.36 eV (6%) off, and the differences between elements 0.51 eV (25%), of which 94% have the right sign. The three thresholds meet the marks that were set beforehand, and those differences miss theirs, of 20%. Neither check has a surface of this sort, so it's unchecked.", "slab": "Mo₁₆F₂S₃₂, over 140 Å². The sheet has the bulk crystal's lattice, and hangs free. The modified layer is the lowest, in r²SCAN+rVV10 in our DFT code, of those that learned potentials proposed after 6,848 trial structures. A plasma leaves a layer that is less ordered, and often thicker. Its lattice is r²SCAN+rVV10's, from our DFT code. Its free atoms were relaxed in r²SCAN in VASP, to a largest force of 0.04 eV/Å.", "threshold_in_r²SCAN": {"eV": 2.5, "between_eV": [2.436, 2.554], "found": "as the middle of those two kicks, to within 2.4%", "the_S_leaves_just_above_it_as": "SF₂", "ratio_to_the_frozen_removal_energy": 0.88}, "the_kicked_atoms": {"about": "In r²SCAN, before the kick. Bonds are judged by distance, up to 1.25 times the covalent radii's sum, but none is counted between a compound's cations, and only one for an H on a non-metal. Bader's charges scatter by about 0.1 e between like atoms.", "kicked_mass_Da": 70.1, "depth_of_the_S_under_the_highest_atom_Å": 1.35, "bonds_to_the_rest_Å": {"S–Mo": [2.41, 2.42, 2.48]}, "bonds_within_the_group_Å": {"S–F": [1.68, 1.73]}, "Bader_charges_e": {"the_kicked_S": 0.54, "the_whole_group": -0.69, "mean_of_the_atoms_that_hold_it": {"Mo": 1.11}}, "the_slab's_gap_on_these_k_points_eV": 1.63}, "frozen_removal_energy": {"about": "The energy to take the kicked atoms far away with every atom frozen, theirs and the slab's, as single points on the r²SCAN structure. The slab and the free atoms are each neutral, and each the lowest that a few starting spins led to. The other methods start from r²SCAN's electronic states, and only rVV10 has long-range dispersion. Nothing relaxes, so it's more than a desorption energy.", "eV": {"r²SCAN": 2.83, "r²SCAN+rVV10": 3.18, "PBEsol": 3.12, "RPBE": 1.71, "HSE06": 2.6}, "the_methods": "agree that it costs energy", "spread_eV": 1.47, "spread_%_of_r²SCAN's": 51.9, "moments_in_r²SCAN_μB": {"free SF₂": 0, "the slab that is left": 0.0}}, "trials_in_r²SCAN": [{"kick_eV": 2.373, "outcome": "the S turned back", "after_fs": 126, "steps_calculated": 46, "highest_rise_of_the_group's_centre_Å": 0.88, "gained_by_changes_of_spin_state_eV": 0.07, "drift_of_the_total_energy_%_of_the_kick": 1.5}, {"kick_eV": 2.436, "outcome": "the S turned back", "after_fs": 129, "steps_calculated": 47, "highest_rise_of_the_group's_centre_Å": 0.93, "gained_by_changes_of_spin_state_eV": 0.07, "drift_of_the_total_energy_%_of_the_kick": 1.6}, {"kick_eV": 2.554, "outcome": "SF₂ leaves", "after_fs": 230, "steps_calculated": 80, "highest_rise_of_the_group's_centre_Å": 2.29, "binding_that_remains_eV": 0.11, "spare_eV": 0.17, "gained_by_changes_of_spin_state_eV": 0.02, "drift_of_the_total_energy_%_of_the_kick": 3.5}, {"kick_eV": 2.749, "outcome": "SF₂ leaves", "after_fs": 175, "steps_calculated": 58, "highest_rise_of_the_group's_centre_Å": 2.28, "binding_that_remains_eV": 0.14, "spare_eV": 0.35, "gained_by_changes_of_spin_state_eV": 0.25, "drift_of_the_total_energy_%_of_the_kick": 3.5}, {"kick_eV": 4.268, "outcome": "SF₂ leaves", "after_fs": 91, "steps_calculated": 32, "highest_rise_of_the_group's_centre_Å": 2.22, "kinetic_energy_along_the_normal_eV": 1.82, "binding_that_remains_eV": 0.15, "spare_eV": 1.59, "gained_by_changes_of_spin_state_eV": 0.26, "drift_of_the_total_energy_%_of_the_kick": 1.9}], "the_slowest_flight_that_left": {"about": "In r²SCAN, after the kick of 2.554 eV. The rise, the kinetic energy and the pull are along the normal, for the centre of mass of the kicked atoms with any ligands that hung on them, less any that have broken away. Their moment is that within the PAW spheres, which hold only part of it.", "columns": ["fs", "rise_Å", "kinetic_energy_eV", "the_cell's_potential_energy_eV", "pull_back_eV_per_Å", "moment_μB"], "rows": [[24.39, 0.56, 1.07, 1.43, 3.96, 0.0], [83.23, 1.01, 0.09, 2.29, -0.47, 0.02], [151.88, 1.51, 0.3, 1.89, -0.29, 0.0], [204.19, 2.02, 0.38, 1.67, -0.05, 0.0]], "hardest_pull_eV_per_Å": 3.99, "at_a_rise_of_Å": 0.61, "as_SF₂_comes_clear": {"angle_from_the_normal_deg": 5, "kinetic_energy_of_its_sideways_motion_eV": 0.0, "kinetic_energy_of_its_rotation_and_vibration_eV": 0.1, "kinetic_energy_of_the_slab_eV": 0.38, "largest_move_of_an_atom_of_the_slab_Å": 0.25}}, "tests_of_the_method": {"The frozen removal energy in r²SCAN on a shifted 2×2 mesh": {"eV": 2.79, "difference_eV": -0.05, "difference_%": -1.7}, "The frozen removal energy in r²SCAN with harder or semicore PAW files at 600 eV": {"eV": 2.84, "difference_eV": 0.01, "difference_%": 0.2}}, "structure": {"about": "In Å, with atoms counted from 0.", "cell": [[12.693, 0.0, 0.0], [-6.346, 10.992, 0.0], [0.0, 0.0, 18.5]], "symbols": ["S", "S", "S", "S", "S", "S", "S", "S", "S", "S", "S", "S", "S", "S", "S", "S", "Mo", "Mo", "Mo", "Mo", "S", "S", "S", "S", "Mo", "Mo", "Mo", "Mo", "S", "S", "S", "S", "Mo", "Mo", "Mo", "Mo", "S", "S", "S", "S", "Mo", "Mo", "Mo", "Mo", "S", "S", "S", "S", "F", "F"], "positions": [[1.596, 0.924, 1.974], [-0.012, 3.677, 2.013], [-1.57, 6.405, 2.091], [-3.162, 9.163, 1.991], [4.769, 0.914, 2.003], [3.174, 3.667, 1.995], [1.572, 6.42, 2.016], [-0.003, 9.15, 2.028], [7.932, 0.917, 2.01], [6.355, 3.662, 2.005], [4.761, 6.404, 1.981], [3.159, 9.168, 1.989], [11.092, 0.923, 1.986], [9.527, 3.674, 2.028], [7.939, 6.403, 1.995], [6.339, 9.162, 1.974], [0.005, 1.821, 3.535], [-1.575, 4.554, 3.625], [-3.197, 7.346, 3.566], [-4.762, 10.084, 3.527], [1.585, 0.908, 5.095], [0.039, 3.6, 5.114], [-1.561, 6.405, 5.178], [-3.205, 9.193, 5.101], [1.593, 4.577, 3.563], [0.028, 7.335, 3.629], [-1.591, 10.081, 3.567], [-3.172, 12.825, 3.549], [3.182, 3.66, 5.113], [1.659, 6.41, 5.118], [0.004, 9.194, 5.149], [-1.593, 11.916, 5.12], [3.185, 7.331, 3.54], [1.584, 10.079, 3.568], [0.001, 12.826, 3.565], [-1.584, 15.573, 3.552], [4.768, 6.419, 5.1], [3.186, 9.161, 5.108], [1.588, 11.909, 5.124], [-0.007, 14.66, 5.122], [4.756, 10.079, 3.538], [3.171, 12.826, 3.566], [1.584, 15.576, 3.571], [-0.003, 18.321, 3.533], [6.344, 9.165, 5.088], [4.768, 11.899, 5.105], [3.152, 14.637, 5.148], [1.554, 17.419, 5.107], [-2.392, 6.95, 6.53], [-0.584, 5.807, 6.476]], "held_atoms": [], "kicked_atoms": [22, 48, 49], "direction_of_the_kick": [0, 0, 1], "moves_of_over_0.2_Å_by_the_end_of_the_trial_at_2.554_eV": {"S 0": [0.0, -0.02, 0.23], "S 10": [0.01, 0.01, 0.23], "S 11": [0.05, -0.01, 0.21], "S 12": [0.04, -0.04, 0.21], "S 15": [-0.01, 0.01, 0.24], "Mo 19": [0.02, -0.04, 0.2], "S 20": [0.0, -0.01, 0.2], "S 21": [-0.13, 0.17, 0.06], "S 22": [-0.1, 0.13, 2.47], "S 29": [-0.22, 0.02, 0.05], "S 37": [-0.06, -0.02, 0.2], "Mo 40": [0.01, -0.01, 0.25], "S 44": [0.05, -0.03, 0.24], "S 45": [-0.01, 0.06, 0.2], "F 48": [-0.17, 0.2, 2.32], "F 49": [0.14, -0.05, 1.94]}}, "run_times": ["r²SCAN relaxation in VASP (50 atoms): 356 s on 16 vCPUs (AMD EPYC).", "single point in VASP (r²SCAN), 9 runs (47 to 50 atoms): 70 to 521 s each on 16 vCPUs (AMD EPYC, Intel Xeon).", "single points of a free atom or molecule in VASP, in several spin states (r²SCAN), 5 runs (3 atoms): 35 to 158 s each on 16 vCPUs (AMD EPYC, Intel Xeon).", "a leg of a r²SCAN trajectory in VASP, 6 runs (50 atoms): 313 to 4,587 s each on 16 vCPUs (AMD EPYC, Intel Xeon).", "single points in VASP (r²SCAN, r²SCAN+rVV10, PBEsol, RPBE), 2 runs (47 to 50 atoms): 108 to 123 s each on 16 vCPUs (AMD EPYC, Intel Xeon).", "single points of a free atom or molecule in VASP, in several spin states (r²SCAN, r²SCAN+rVV10, PBEsol, RPBE) (3 atoms): 63 s on 16 vCPUs (AMD EPYC).", "r²SCAN single point in VASP, with Bader's charges by critic2 (50 atoms): 92 s on 16 vCPUs (AMD EPYC).", "single points in VASP (r²SCAN, HSE06), 2 runs (47 to 50 atoms): 251 to 309 s each on 16 vCPUs (Intel Xeon).", "single points of a free atom or molecule in VASP, in several spin states (r²SCAN, HSE06) (3 atoms): 125 s on 16 vCPUs (AMD EPYC)."]}